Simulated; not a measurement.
{"formula": "LaRhPO", "space_group": "P4/nmm", "property": "a calculation that gave no result", "of": {"calculation": "magnetocrystalline anisotropy", "settings": {"functional": "r2SCAN", "self-consistent": false}}, "method": {"name": "magnetocrystalline anisotropy, for the crystal as relaxed in r²SCAN", "program": "dft"}, "caution": "The crystal's structure or ground state is in some doubt; see the notes after the results.", "structure": {"origin_choice": 2, "cell": {"a": 4.046, "c": 8.541}, "sites": [["La", "2c", 0.25, 0.25, 0.3556], ["Rh", "2a", 0.75, 0.25, 0], ["P", "2c", 0.25, 0.25, 0.8599], ["O", "2b", 0.75, 0.25, 0.5]], "relaxed_in": "r²SCAN", "starting_structure": "a calculated one from the Alexandria database"}, "ground_state": {"method": "r²SCAN", "program": "dft", "energy_above_hull_meV_per_atom": 0, "magnetic_order": "ferromagnetic", "kind_of_order_is_decided_in_this_method": false}, "notes_on_the_results": {"notes": ["The anisotropy is not settled, since the spins' response to spin–orbit coupling could not be solved.", "The remaining notes are on the crystal's structure and ground state.", "The magnetic order is undecided, since the lowest states are too close to rank with confidence. DFT often gives a metal weak moments that the real one lacks, so this one's may not be real."]}, "run_times": {"this_calculation": ["r²SCAN single point with force-theorem magnetic anisotropy, stopped by an error (8 atoms, 405 k-points, spin-polarised): 17 s on 16 vCPUs (AMD EPYC)."]}}